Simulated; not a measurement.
{"series": "Ions by the loss of OH from SnH₃₋ₙ(OH)ₙ, in the gas", "what_changes": "the number of H ligands that OH replaces, n", "about": "These values are gathered from the members' own records, and the series may have further members that aren't given here. A pair of members is compared in the methods that have both. The methods disagree on it if two put it in opposite orders, each by more than any stated margin, and it's otherwise too close to tell if one is within that margin. Signs are counted likewise. A percentage is null where the mean size is within the margin. Agreement between methods doesn't show that they're right.", "quantities": [{"quantity": "the threshold at 0 K of dissociative attachment, with the electron on what is lost, in eV", "methods_and_checks": ["A threshold is the least energy that an electron has to bring for the parts at rest, with no barrier or resonance calculated, and a negative one means that the step gives out energy. Single points in PySCF, in a triple-zeta basis with diffuse functions (quadruple zeta for CCSD(T)), on ωB97X-D3(BJ) structures, with a shared spin–orbit shift and, unless the value is vertical, zero-point energy. A member may never have been made. Each ion has the lowest form that any start reached. Other isomers weren't searched for, and may lie lower. Thresholds of attachment aren't checked against measurements."], "members": [{"member": "e⁻ + SnH2(OH) → SnH2 + OH⁻", "ωB97M-V": 1.02, "PBE0-D3(BJ)": 1.14, "r²SCAN-D4": 1.24, "B2GP-PLYP-D3(BJ)": 0.97, "CCSD(T)": 0.95}, {"member": "e⁻ + SnH(OH)2 → SnH(OH) + OH⁻", "ωB97M-V": 0.65, "PBE0-D3(BJ)": 0.78, "r²SCAN-D4": 0.87, "B2GP-PLYP-D3(BJ)": 0.59, "CCSD(T)": 0.59}, {"member": "e⁻ + Sn(OH)3 → Sn(OH)2 + OH⁻", "ωB97M-V": 0.06, "PBE0-D3(BJ)": 0.2, "r²SCAN-D4": 0.26, "B2GP-PLYP-D3(BJ)": -0.04, "CCSD(T)": -0.01}], "agreement": {"margin": 0.05, "all methods": {"on_each_member's_sign": {"agree": 2, "disagree": 0, "too_close_to_tell": 1}, "on_each_pair's_order": {"agree": 3, "disagree": 0}}, "PBE0-D3(BJ) against ωB97M-V": {"on_each_member's_sign": {"agree": 3, "disagree": 0}, "on_each_pair's_order": {"agree": 3, "disagree": 0}, "mean_difference": 0.13, "mean_absolute_difference_as_percent_of_the_mean_size": 22.5, "mean_absolute_difference_in_changes_between_members_as_percent_of_their_mean_size": 2.1}, "r²SCAN-D4 against ωB97M-V": {"on_each_member's_sign": {"agree": 3, "disagree": 0}, "on_each_pair's_order": {"agree": 3, "disagree": 0}, "mean_difference": 0.213, "mean_absolute_difference_as_percent_of_the_mean_size": 37.0, "mean_absolute_difference_in_changes_between_members_as_percent_of_their_mean_size": 2.1}, "B2GP-PLYP-D3(BJ) against ωB97M-V": {"on_each_member's_sign": {"agree": 2, "disagree": 0, "too_close_to_tell": 1}, "on_each_pair's_order": {"agree": 3, "disagree": 0}, "mean_difference": -0.07, "mean_absolute_difference_as_percent_of_the_mean_size": 12.1, "mean_absolute_difference_in_changes_between_members_as_percent_of_their_mean_size": 5.2}, "CCSD(T) against ωB97M-V": {"on_each_member's_sign": {"agree": 2, "disagree": 0, "too_close_to_tell": 1}, "on_each_pair's_order": {"agree": 3, "disagree": 0}, "mean_difference": -0.0667, "mean_absolute_difference_as_percent_of_the_mean_size": 11.6, "mean_absolute_difference_in_changes_between_members_as_percent_of_their_mean_size": 1.0}}}, {"quantity": "the threshold at 0 K of dissociative ionisation, in eV", "methods_and_checks": ["A threshold is the least energy that an electron has to bring for the parts at rest, with no barrier or resonance calculated, and a negative one means that the step gives out energy. Single points in PySCF, in a triple-zeta basis with diffuse functions (quadruple zeta for CCSD(T)), on ωB97X-D3(BJ) structures, with a shared spin–orbit shift and, unless the value is vertical, zero-point energy. A member may never have been made. Each ion has the lowest form that any start reached. Other isomers weren't searched for, and may lie lower. The check that follows covers only the members that are marked as within it. On 16 measured thresholds of dissociative ionisation (of halomethanes, three hydrides and three carbonyls), ωB97M-V is off by a mean of 0.25 eV (2.1%), which passes the limit of 3% that was set beforehand, as do its trends."], "members": [{"member": "e⁻ + SnH2(OH) → SnH2⁺ (as loosely held pieces) + OH + 2 e⁻", "note": "SnH2⁺ has 2 stretched or broken Sn–H bonds (2.47 Å) and 1 new H–H contact at a bonding distance (0.76 Å). Without the long bonds, its pieces are Sn (Hirshfeld charge +0.86) and H2 (Hirshfeld charge +0.14). So this value isn't comparable with an intact ion's.", "ωB97M-V": 10.44, "PBE0-D3(BJ)": 10.47, "r²SCAN-D4": 10.67, "B2GP-PLYP-D3(BJ)": 10.33, "CCSD(T)": 10.48}, {"member": "e⁻ + Sn(OH)3 → Sn(OH)2⁺ + OH + 2 e⁻", "ωB97M-V": 11.24, "PBE0-D3(BJ)": 11.1, "r²SCAN-D4": 11.14, "B2GP-PLYP-D3(BJ)": 11.2, "CCSD(T)": 11.34}], "agreement": {"margin": 0.05, "all methods": {"on_each_member's_sign": {"agree": 2, "disagree": 0}, "on_each_pair's_order": {"agree": 1, "disagree": 0}}, "PBE0-D3(BJ) against ωB97M-V": {"on_each_member's_sign": {"agree": 2, "disagree": 0}, "on_each_pair's_order": {"agree": 1, "disagree": 0}, "mean_difference": -0.055, "mean_absolute_difference_as_percent_of_the_mean_size": 0.8, "mean_absolute_difference_in_changes_between_members_as_percent_of_their_mean_size": 21.3}, "r²SCAN-D4 against ωB97M-V": {"on_each_member's_sign": {"agree": 2, "disagree": 0}, "on_each_pair's_order": {"agree": 1, "disagree": 0}, "mean_difference": 0.065, "mean_absolute_difference_as_percent_of_the_mean_size": 1.5, "mean_absolute_difference_in_changes_between_members_as_percent_of_their_mean_size": 41.2}, "B2GP-PLYP-D3(BJ) against ωB97M-V": {"on_each_member's_sign": {"agree": 2, "disagree": 0}, "on_each_pair's_order": {"agree": 1, "disagree": 0}, "mean_difference": -0.075, "mean_absolute_difference_as_percent_of_the_mean_size": 0.7, "mean_absolute_difference_in_changes_between_members_as_percent_of_their_mean_size": 8.7}, "CCSD(T) against ωB97M-V": {"on_each_member's_sign": {"agree": 2, "disagree": 0}, "on_each_pair's_order": {"agree": 1, "disagree": 0}, "mean_difference": 0.07, "mean_absolute_difference_as_percent_of_the_mean_size": 0.6, "mean_absolute_difference_in_changes_between_members_as_percent_of_their_mean_size": 7.5}}}, {"quantity": "the threshold at 0 K of dissociative attachment, with the electron on what remains, in eV", "methods_and_checks": ["A threshold is the least energy that an electron has to bring for the parts at rest, with no barrier or resonance calculated, and a negative one means that the step gives out energy. Single points in PySCF, in a triple-zeta basis with diffuse functions (quadruple zeta for CCSD(T)), on ωB97X-D3(BJ) structures, with a shared spin–orbit shift and, unless the value is vertical, zero-point energy. A member may never have been made. Each ion has the lowest form that any start reached. Other isomers weren't searched for, and may lie lower. Thresholds of attachment aren't checked against measurements."], "members": [{"member": "e⁻ + SnH2(OH) → SnH2⁻ + OH", "ωB97M-V": 1.58, "PBE0-D3(BJ)": 1.48, "r²SCAN-D4": 1.5, "B2GP-PLYP-D3(BJ)": 1.6, "CCSD(T)": 1.56}, {"member": "e⁻ + Sn(OH)3 → Sn(OH)2⁻ + OH", "ωB97M-V": 1.25, "PBE0-D3(BJ)": 1.21, "r²SCAN-D4": 1.27, "B2GP-PLYP-D3(BJ)": 1.22, "CCSD(T)": 1.25}], "agreement": {"margin": 0.05, "all methods": {"on_each_member's_sign": {"agree": 2, "disagree": 0}, "on_each_pair's_order": {"agree": 1, "disagree": 0}}, "PBE0-D3(BJ) against ωB97M-V": {"on_each_member's_sign": {"agree": 2, "disagree": 0}, "on_each_pair's_order": {"agree": 1, "disagree": 0}, "mean_difference": -0.07, "mean_absolute_difference_as_percent_of_the_mean_size": 4.9, "mean_absolute_difference_in_changes_between_members_as_percent_of_their_mean_size": 18.2}, "r²SCAN-D4 against ωB97M-V": {"on_each_member's_sign": {"agree": 2, "disagree": 0}, "on_each_pair's_order": {"agree": 1, "disagree": 0}, "mean_difference": -0.03, "mean_absolute_difference_as_percent_of_the_mean_size": 3.5, "mean_absolute_difference_in_changes_between_members_as_percent_of_their_mean_size": 30.3}, "B2GP-PLYP-D3(BJ) against ωB97M-V": {"on_each_member's_sign": {"agree": 2, "disagree": 0}, "on_each_pair's_order": {"agree": 1, "disagree": 0}, "mean_difference": -0.005, "mean_absolute_difference_as_percent_of_the_mean_size": 1.8, "mean_absolute_difference_in_changes_between_members_as_percent_of_their_mean_size": 15.2}, "CCSD(T) against ωB97M-V": {"on_each_member's_sign": {"agree": 2, "disagree": 0}, "on_each_pair's_order": {"agree": 1, "disagree": 0}, "mean_difference": -0.01, "mean_absolute_difference_as_percent_of_the_mean_size": 0.7, "mean_absolute_difference_in_changes_between_members_as_percent_of_their_mean_size": 6.1}}}]}